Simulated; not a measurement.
{"formula": "Ag3InF6", "space_group": "R-3c", "property": "effective masses", "method": {"name": "r²SCAN without spin–orbit coupling or phonons, as the bare bands' conductivity masses, averaged over each edge's carriers at 300 K", "program": "The DFT code and BoltzTraP2 26.3.1"}, "notes": ["A carrier's mass is the harmonic mean over directions.", "The distance to the next band is the least at one k-point, among the states within 0.1 eV of the edge.", "Spin–orbit coupling on its heavy atoms can change the masses markedly.", "Spin–orbit coupling splits a degenerate valence top, and can make the holes' density-of-states mass lighter.", "The remaining notes are on the crystal's structure and ground state.", "r²SCAN puts Cu's and Ag's filled d levels too high, so such a compound's gap is typically 1 to 2 eV too narrow, and can close."], "caution": "Some of these results are doubtful; see the notes after them.", "structure": {"cell": {"a": 9.885, "c": 11.157}, "sites": [["Ag", "18e", 0.2243, 0, 0.25], ["In", "6b", 0, 0, 0], ["F", "36f", -0.0033, 0.1652, 0.6138]], "relaxed_in": "r²SCAN", "starting_structure": "a calculated one from the Open Quantum Materials Database"}, "values": {"electron_mass_mₑ": 0.48, "electron_masses_by_direction_mₑ": {"in the ab plane": 0.46, "along c": 0.5}, "electron_density_of_states_mass_mₑ": 0.47, "effective_density_of_conduction_states_at_300_K_per_cm3": 8.1e+18, "conduction_bottom_at": "Γ", "distance_to_the_next_conduction_band_eV": 3.51, "hole_mass_mₑ": 16, "hole_masses_by_direction_mₑ": {"in the ab plane": 14, "along c": 22}, "hole_density_of_states_mass_mₑ": 17, "effective_density_of_valence_states_at_300_K_per_cm3": 1.8e+21, "valence_top_at": "Γ", "distance_to_the_next_valence_band_eV": 0.0}, "ground_state": {"method": "r²SCAN", "program": "dft", "energy_above_hull_meV_per_atom": 33, "magnetic_order": "none"}, "notes_on_the_results": {"notes": ["Two bands meet at the valence top.", "The gap of these bands, 1.33 eV, is well under HSE06's with spin–orbit coupling, 2.76, so their edges may be other states than the real ones, or have other shapes.", "The remaining notes are on the crystal's structure and ground state.", "Another structure of this formula, one from the Materials Project in space group P2_1/c, lies 20 meV per atom below the crystal."], "on_the_method": {"known_error": "We have no test on bands as narrow as its holes', whose masses depend strongly on the functional, and whose real carriers often hop as small polarons."}}, "run_times": {"this_property": ["r²SCAN single point with band energies (20 atoms, 32 k-points, bands at 28 k-points): 16 s on 4 vCPUs (AMD EPYC).", "r²SCAN single point with band energies, 4 runs (20 atoms, 32 k-points): from 10 s (bands at 58 k-points) to 38 s (bands at 320 k-points) on 16 vCPUs (AMD EPYC), summing to 91 s.", "BoltzTraP2, band interpolation and Boltzmann transport (20 atoms, 9 bands, 204 irreducible k-points): 4 s on 4 vCPUs (AMD EPYC).", "Together these used 26 vCPU-minutes."]}}